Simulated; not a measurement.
{"formula": "K2NaAgF6", "space_group": "Fm-3m", "property": "band gap", "method": {"name": "HSE06, without phonons or spin–orbit coupling", "program": "dft", "known_error": "We have no test on such magnets, and in our tests on 44 magnetic insulators of 3d metals HSE06 missed the measured gap by 0.7 eV on average."}, "notes": ["Whether the gap is direct is judged in the zone of the magnetic cell, which is twice as large as the crystal's primitive cell and folds its bands.", "The remaining notes are on the crystal's structure and ground state.", "r²SCAN can choose the wrong magnetic order, or give one to a crystal that really has none."], "structure": {"cell": {"a": 8.495}, "sites": [["K", "8c", 0.25, 0.25, 0.25], ["Na", "4a", 0, 0, 0], ["Ag", "4b", 0.5, 0.5, 0.5], ["F", "24e", 0.2575, 0, 0]], "relaxed_in": "r²SCAN", "starting_structure": "a calculated one from the Open Quantum Materials Database"}, "values": {"band_gap_eV": 2.86, "gap_type": "indirect", "least_direct_gap_eV": 2.91}, "ground_state": {"method": "r²SCAN", "program": "dft", "energy_above_hull_meV_per_atom": 0, "band_gap_eV": 1.3, "magnetic_order": "antiferromagnetic"}, "run_times": {"this_property": ["HSE06 single point (20 atoms, 32 k-points, spin-polarised): 17 s on 16 vCPUs (AMD EPYC)."]}}